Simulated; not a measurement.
{"formula": "Ca4Mg[B4O6(OH)6](CO3)2", "space_group": "C2/m", "property": "infrared spectrum", "method": {"name": "r²SCAN+rVV10, from the harmonic vibrations at Γ and the Born charges, with the response to a field in r²SCAN", "program": "dft", "known_error": "In our tests of r²SCAN on 200 measured infrared and Raman lines of 41 crystals, half of the frequencies were within 1.6% and nine in ten within 7%, soft ones worst, but no intensity was compared with a measurement."}, "notes": ["By symmetry, the optical modes are 28Ag + 23Bg, seen in Raman spectra alone; and 22Au + 29Bu, seen in infrared spectra alone.", "Only a few kinds of bond are examined in naming a mode's motion, so it may also stretch others.", "The lines are at their harmonic, transverse frequencies, and a negative one is imaginary. Stability away from Γ wasn't calculated. Intensities are areas, averaged over directions and for a mole of the formula as it's written. A relative one has the largest as 100, and is null where symmetry forbids the line. Brackets give the direction of the field that is absorbed. Only the main shares of the kinetic energy are given.", "Harmonic stretches of bonds to H lie several per cent above the real ones.", "The remaining notes are on the crystal's structure and ground state.", "The gap in r²SCAN+rVV10 is typically 20 to 30% too narrow, by our tests."], "caution": "Some of these results are doubtful; see the notes after them.", "structure": {"cell": {"a": 17.286, "b": 8.53, "c": 4.447, "beta": 101.37}, "sites": [["Ca", "8j", 0.1569, 0.2332, 0.1442], ["Mg", "2a", 0, 0, 0], ["H", "4i", 0.2181, 0, 0.6795], ["H", "8j", 0.0073, 0.3968, 0.2105], ["B", "4h", 0, 0.2288, 0.5], ["B", "4i", 0.099, 0, 0.6141], ["C", "4i", 0.3101, 0, 0.2546], ["O", "4i", 0.1025, 0, 0.303], ["O", "4i", 0.1803, 0, 0.8139], ["O", "4i", 0.3532, 0, 0.0503], ["O", "8j", 0.0455, 0.3271, 0.3255], ["O", "8j", 0.0569, 0.138, 0.7189], ["O", "8j", 0.2128, 0.3679, 0.6491]], "relaxed_in": "r²SCAN+rVV10", "starting_structure": "a measured one from the Crystallography Open Database"}, "values": {"infrared_active_lines": 51, "strongest_line_cm-1": null, "as_calculated_for_the_unstable_structure": {"strongest_line_cm-1": 1390, "its_intensity_km_per_mol": 2756, "total_intensity_km_per_mol": 23021, "highest_polar_longitudinal_frequency_cm-1": 3860, "lines": [{"frequency_cm-1": -634, "symmetry": "Bg", "relative_intensity": null, "raman_active": true, "kinetic_energy": "H 99%", "motion": "bends H₆B₄O₁₂ groups"}, {"frequency_cm-1": -193, "symmetry": "Au (∥ b)", "relative_intensity": 33, "raman_active": false, "kinetic_energy": "H 60%, O 36%", "motion": "bends H₆B₄O₁₂ groups"}, {"frequency_cm-1": 42, "symmetry": "Bg", "relative_intensity": null, "raman_active": true, "kinetic_energy": "O 59%, Ca 29%", "motion": "turns H₆B₄O₁₂ groups"}, {"frequency_cm-1": 63, "symmetry": "Au (∥ b)", "relative_intensity": 5, "raman_active": false, "kinetic_energy": "O 86%", "motion": "turns CO₃ groups"}, {"frequency_cm-1": 92, "symmetry": "Bg", "relative_intensity": null, "raman_active": true, "kinetic_energy": "O 82%", "motion": "turns CO₃ groups"}, {"frequency_cm-1": 120, "symmetry": "Bg", "relative_intensity": null, "raman_active": true, "kinetic_energy": "O 65%, Ca 27%", "motion": "turns H₆B₄O₁₂ groups"}, {"frequency_cm-1": 130, "symmetry": "Bu (⊥ b)", "relative_intensity": 19, "raman_active": false, "kinetic_energy": "O 60%, H 26%"}, {"frequency_cm-1": 137, "symmetry": "Ag", "relative_intensity": null, "raman_active": true, "kinetic_energy": "Ca 50%, O 45%"}, {"frequency_cm-1": 138, "symmetry": "Au (∥ b)", "relative_intensity": 0, "raman_active": false, "kinetic_energy": "Ca 62%, O 27%"}, {"frequency_cm-1": 141, "symmetry": "Bu (⊥ b)", "relative_intensity": 2, "raman_active": false, "kinetic_energy": "O 49%, H 27%"}, {"frequency_cm-1": 149, "symmetry": "Ag", "relative_intensity": null, "raman_active": true, "kinetic_energy": "O 81%, C 18%", "motion": "shifts CO₃ groups"}, {"frequency_cm-1": 163, "symmetry": "Bu (⊥ b)", "relative_intensity": 1, "raman_active": false, "kinetic_energy": "O 62%, Ca 17%"}, {"frequency_cm-1": 167, "symmetry": "Ag", "relative_intensity": null, "raman_active": true, "kinetic_energy": "O 53%, Ca 36%"}, {"frequency_cm-1": 167, "symmetry": "Au (∥ b)", "relative_intensity": 2, "raman_active": false, "kinetic_energy": "Ca 83%"}, {"frequency_cm-1": 170, "symmetry": "Bg", "relative_intensity": null, "raman_active": true, "kinetic_energy": "Ca 61%, O 31%"}, {"frequency_cm-1": 181, "symmetry": "Bg", "relative_intensity": null, "raman_active": true, "kinetic_energy": "Ca 57%, O 39%"}, {"frequency_cm-1": 188, "symmetry": "Bu (⊥ b)", "relative_intensity": 1, "raman_active": false, "kinetic_energy": "O 53%, Ca 23%, H 15%"}, {"frequency_cm-1": 198, "symmetry": "Au (∥ b)", "relative_intensity": 5, "raman_active": false, "kinetic_energy": "Ca 52%, O 37%"}, {"frequency_cm-1": 199, "symmetry": "Bg", "relative_intensity": null, "raman_active": true, "kinetic_energy": "O 92%", "motion": "bends H₆B₄O₁₂ groups"}, {"frequency_cm-1": 200, "symmetry": "Bu (⊥ b)", "relative_intensity": 41, "raman_active": false, "kinetic_energy": "Ca 36%, O 34%, H 23%"}, {"frequency_cm-1": 208, "symmetry": "Ag", "relative_intensity": null, "raman_active": true, "kinetic_energy": "O 52%, Ca 38%"}, {"frequency_cm-1": 218, "symmetry": "Ag", "relative_intensity": null, "raman_active": true, "kinetic_energy": "O 65%, Ca 30%"}, {"frequency_cm-1": 225, "symmetry": "Au (∥ b)", "relative_intensity": 16, "raman_active": false, "kinetic_energy": "O 56%, Mg 37%"}, {"frequency_cm-1": 243, "symmetry": "Bu (⊥ b)", "relative_intensity": 4, "raman_active": false, "kinetic_energy": "O 44%, Ca 36%"}, {"frequency_cm-1": 250, "symmetry": "Ag", "relative_intensity": null, "raman_active": true, "kinetic_energy": "Ca 68%, O 31%"}, {"frequency_cm-1": 251, "symmetry": "Bg", "relative_intensity": null, "raman_active": true, "kinetic_energy": "Ca 63%, O 34%"}, {"frequency_cm-1": 263, "symmetry": "Ag", "relative_intensity": null, "raman_active": true, "kinetic_energy": "O 48%, Ca 47%"}, {"frequency_cm-1": 272, "symmetry": "Au (∥ b)", "relative_intensity": 20, "raman_active": false, "kinetic_energy": "O 56%, Ca 34%"}, {"frequency_cm-1": 274, "symmetry": "Bg", "relative_intensity": null, "raman_active": true, "kinetic_energy": "O 64%, Ca 26%"}, {"frequency_cm-1": 275, "symmetry": "Bu (⊥ b)", "relative_intensity": 29, "raman_active": false, "kinetic_energy": "O 48%, Ca 44%"}, {"frequency_cm-1": 279, "symmetry": "Bu (⊥ b)", "relative_intensity": 4, "raman_active": false, "kinetic_energy": "O 78%"}, {"frequency_cm-1": 294, "symmetry": "Bg", "relative_intensity": null, "raman_active": true, "kinetic_energy": "O 93%", "motion": "turns CO₃ groups"}, {"frequency_cm-1": 300, "symmetry": "Au (∥ b)", "relative_intensity": 2, "raman_active": false, "kinetic_energy": "O 75%, Mg 22%", "motion": "bends H₆B₄O₁₂ groups"}, {"frequency_cm-1": 306, "symmetry": "Au (∥ b)", "relative_intensity": 3, "raman_active": false, "kinetic_energy": "O 87%", "motion": "turns CO₃ groups"}, {"frequency_cm-1": 313, "symmetry": "Ag", "relative_intensity": null, "raman_active": true, "kinetic_energy": "O 88%", "motion": "bends H₆B₄O₁₂ groups"}, {"frequency_cm-1": 315, "symmetry": "Bu (⊥ b)", "relative_intensity": 0, "raman_active": false, "kinetic_energy": "Ca 48%, O 44%"}, {"frequency_cm-1": 316, "symmetry": "Bg", "relative_intensity": null, "raman_active": true, "kinetic_energy": "O 85%", "motion": "bends H₆B₄O₁₂ groups"}, {"frequency_cm-1": 335, "symmetry": "Ag", "relative_intensity": null, "raman_active": true, "kinetic_energy": "O 64%, Ca 19%", "motion": "bends H₆B₄O₁₂ groups"}, {"frequency_cm-1": 346, "symmetry": "Bg", "relative_intensity": null, "raman_active": true, "kinetic_energy": "O 86%", "motion": "bends H₆B₄O₁₂ groups"}, {"frequency_cm-1": 353, "symmetry": "Bu (⊥ b)", "relative_intensity": 0, "raman_active": false, "kinetic_energy": "O 71%", "motion": "bends H₆B₄O₁₂ groups"}, {"frequency_cm-1": 361, "symmetry": "Au (∥ b)", "relative_intensity": 13, "raman_active": false, "kinetic_energy": "O 67%", "motion": "bends H₆B₄O₁₂ groups"}, {"frequency_cm-1": 390, "symmetry": "Bu (⊥ b)", "relative_intensity": 12, "raman_active": false, "kinetic_energy": "O 57%, Mg 35%"}, {"frequency_cm-1": 398, "symmetry": "Au (∥ b)", "relative_intensity": 0, "raman_active": false, "kinetic_energy": "O 73%", "motion": "bends H₆B₄O₁₂ groups"}, {"frequency_cm-1": 403, "symmetry": "Ag", "relative_intensity": null, "raman_active": true, "kinetic_energy": "O 82%", "motion": "bends H₆B₄O₁₂ groups"}, {"frequency_cm-1": 407, "symmetry": "Bg", "relative_intensity": null, "raman_active": true, "kinetic_energy": "O 82%", "motion": "bends H₆B₄O₁₂ groups"}, {"frequency_cm-1": 411, "symmetry": "Bu (⊥ b)", "relative_intensity": 10, "raman_active": false, "kinetic_energy": "Mg 55%, O 36%", "motion": "stretches Mg–O"}, {"frequency_cm-1": 419, "symmetry": "Au (∥ b)", "relative_intensity": 2, "raman_active": false, "kinetic_energy": "O 67%, H 26%", "motion": "bends H₆B₄O₁₂ groups"}, {"frequency_cm-1": 437, "symmetry": "Ag", "relative_intensity": null, "raman_active": true, "kinetic_energy": "O 84%", "motion": "bends H₆B₄O₁₂ groups"}, {"frequency_cm-1": 486, "symmetry": "Bu (⊥ b)", "relative_intensity": 2, "raman_active": false, "kinetic_energy": "O 51%, Mg 40%", "motion": "stretches Mg–O"}, {"frequency_cm-1": 497, "symmetry": "Ag", "relative_intensity": null, "raman_active": true, "kinetic_energy": "O 92%", "motion": "bends H₆B₄O₁₂ groups"}, {"frequency_cm-1": 513, "symmetry": "Bg", "relative_intensity": null, "raman_active": true, "kinetic_energy": "O 60%, B 30%", "motion": "bends H₆B₄O₁₂ groups"}, {"frequency_cm-1": 555, "symmetry": "Bu (⊥ b)", "relative_intensity": 3, "raman_active": false, "kinetic_energy": "O 80%", "motion": "bends H₆B₄O₁₂ groups"}, {"frequency_cm-1": 562, "symmetry": "Ag", "relative_intensity": null, "raman_active": true, "kinetic_energy": "O 75%", "motion": "bends H₆B₄O₁₂ groups"}, {"frequency_cm-1": 563, "symmetry": "Au (∥ b)", "relative_intensity": 3, "raman_active": false, "kinetic_energy": "O 84%", "motion": "bends H₆B₄O₁₂ groups"}, {"frequency_cm-1": 603, "symmetry": "Bu (⊥ b)", "relative_intensity": 2, "raman_active": false, "kinetic_energy": "O 84%", "motion": "bends H₆B₄O₁₂ groups"}, {"frequency_cm-1": 615, "symmetry": "Au (∥ b)", "relative_intensity": 0, "raman_active": false, "kinetic_energy": "O 53%, H 45%", "motion": "bends H₆B₄O₁₂ groups"}, {"frequency_cm-1": 629, "symmetry": "Bg", "relative_intensity": null, "raman_active": true, "kinetic_energy": "H 89%", "motion": "bends H₆B₄O₁₂ groups"}, {"frequency_cm-1": 636, "symmetry": "Au (∥ b)", "relative_intensity": 4, "raman_active": false, "kinetic_energy": "H 54%, O 45%", "motion": "bends H₆B₄O₁₂ groups"}, {"frequency_cm-1": 652, "symmetry": "Ag", "relative_intensity": null, "raman_active": true, "kinetic_energy": "O 93%", "motion": "bends H₆B₄O₁₂ groups"}, {"frequency_cm-1": 656, "symmetry": "Bu (⊥ b)", "relative_intensity": 9, "raman_active": false, "kinetic_energy": "O 72%, B 16%", "motion": "bends H₆B₄O₁₂ groups"}, {"frequency_cm-1": 662, "symmetry": "Bg", "relative_intensity": null, "raman_active": true, "kinetic_energy": "O 90%", "motion": "bends H₆B₄O₁₂ groups"}, {"frequency_cm-1": 669, "symmetry": "Ag", "relative_intensity": null, "raman_active": true, "kinetic_energy": "O 91%", "motion": "bends CO₃ groups"}, {"frequency_cm-1": 672, "symmetry": "Bu (⊥ b)", "relative_intensity": 3, "raman_active": false, "kinetic_energy": "O 81%", "motion": "bends CO₃ groups"}, {"frequency_cm-1": 716, "symmetry": "Au (∥ b)", "relative_intensity": 3, "raman_active": false, "kinetic_energy": "O 93%", "motion": "bends CO₃ groups"}, {"frequency_cm-1": 721, "symmetry": "Bg", "relative_intensity": null, "raman_active": true, "kinetic_energy": "O 93%", "motion": "bends CO₃ groups"}, {"frequency_cm-1": 735, "symmetry": "Ag", "relative_intensity": null, "raman_active": true, "kinetic_energy": "H 60%, O 31%", "motion": "bends H₆B₄O₁₂ groups"}, {"frequency_cm-1": 773, "symmetry": "Au (∥ b)", "relative_intensity": 14, "raman_active": false, "kinetic_energy": "O 71%, B 27%", "motion": "stretches B–O"}, {"frequency_cm-1": 775, "symmetry": "Ag", "relative_intensity": null, "raman_active": true, "kinetic_energy": "O 52%, H 42%", "motion": "bends H₆B₄O₁₂ groups"}, {"frequency_cm-1": 795, "symmetry": "Bu (⊥ b)", "relative_intensity": 2, "raman_active": false, "kinetic_energy": "O 77%", "motion": "stretches B–O"}, {"frequency_cm-1": 837, "symmetry": "Ag", "relative_intensity": null, "raman_active": true, "kinetic_energy": "O 54%, B 24%, C 22%", "motion": "stretches B–O"}, {"frequency_cm-1": 839, "symmetry": "Bg", "relative_intensity": null, "raman_active": true, "kinetic_energy": "B 59%, O 36%", "motion": "stretches B–O antisymmetrically"}, {"frequency_cm-1": 850, "symmetry": "Bu (⊥ b)", "relative_intensity": 40, "raman_active": false, "kinetic_energy": "C 60%, O 22%, B 16%", "motion": "bends CO₃ groups"}, {"frequency_cm-1": 867, "symmetry": "Ag", "relative_intensity": null, "raman_active": true, "kinetic_energy": "C 54%, O 41%", "motion": "bends CO₃ groups"}, {"frequency_cm-1": 869, "symmetry": "Bg", "relative_intensity": null, "raman_active": true, "kinetic_energy": "H 38%, O 37%, B 25%", "motion": "bends H₆B₄O₁₂ groups"}, {"frequency_cm-1": 893, "symmetry": "Bu (⊥ b)", "relative_intensity": 36, "raman_active": false, "kinetic_energy": "B 52%, O 23%, C 17%", "motion": "stretches B–O antisymmetrically"}, {"frequency_cm-1": 921, "symmetry": "Au (∥ b)", "relative_intensity": 38, "raman_active": false, "kinetic_energy": "O 37%, H 33%, B 29%", "motion": "stretches B–O antisymmetrically"}, {"frequency_cm-1": 977, "symmetry": "Ag", "relative_intensity": null, "raman_active": true, "kinetic_energy": "O 51%, B 38%", "motion": "stretches B–O antisymmetrically"}, {"frequency_cm-1": 982, "symmetry": "Au (∥ b)", "relative_intensity": 29, "raman_active": false, "kinetic_energy": "B 53%, O 44%", "motion": "stretches B–O"}, {"frequency_cm-1": 985, "symmetry": "Bu (⊥ b)", "relative_intensity": 16, "raman_active": false, "kinetic_energy": "O 49%, H 26%, B 25%", "motion": "stretches B–O antisymmetrically"}, {"frequency_cm-1": 991, "symmetry": "Bg", "relative_intensity": null, "raman_active": true, "kinetic_energy": "B 80%, O 20%", "motion": "stretches B–O antisymmetrically"}, {"frequency_cm-1": 1014, "symmetry": "Bu (⊥ b)", "relative_intensity": 17, "raman_active": false, "kinetic_energy": "B 68%, O 30%", "motion": "stretches B–O antisymmetrically"}, {"frequency_cm-1": 1030, "symmetry": "Ag", "relative_intensity": null, "raman_active": true, "kinetic_energy": "O 39%, B 35%, H 25%", "motion": "stretches B–O antisymmetrically"}, {"frequency_cm-1": 1065, "symmetry": "Bu (⊥ b)", "relative_intensity": 3, "raman_active": false, "kinetic_energy": "O 99%", "motion": "stretches C–O symmetrically"}, {"frequency_cm-1": 1066, "symmetry": "Ag", "relative_intensity": null, "raman_active": true, "kinetic_energy": "O 48%, H 27%, B 24%"}, {"frequency_cm-1": 1071, "symmetry": "Ag", "relative_intensity": null, "raman_active": true, "kinetic_energy": "O 75%", "motion": "stretches C–O symmetrically"}, {"frequency_cm-1": 1073, "symmetry": "Bu (⊥ b)", "relative_intensity": 17, "raman_active": false, "kinetic_energy": "H 45%, B 31%, O 23%", "motion": "bends H₆B₄O₁₂ groups"}, {"frequency_cm-1": 1125, "symmetry": "Au (∥ b)", "relative_intensity": 12, "raman_active": false, "kinetic_energy": "H 45%, B 44%", "motion": "bends H₆B₄O₁₂ groups"}, {"frequency_cm-1": 1131, "symmetry": "Bg", "relative_intensity": null, "raman_active": true, "kinetic_energy": "B 53%, H 34%"}, {"frequency_cm-1": 1201, "symmetry": "Ag", "relative_intensity": null, "raman_active": true, "kinetic_energy": "H 56%, B 31%", "motion": "bends H₆B₄O₁₂ groups"}, {"frequency_cm-1": 1202, "symmetry": "Bu (⊥ b)", "relative_intensity": 98, "raman_active": false, "kinetic_energy": "H 44%, B 37%, O 15%"}, {"frequency_cm-1": 1210, "symmetry": "Ag", "relative_intensity": null, "raman_active": true, "kinetic_energy": "B 50%, H 35%", "motion": "stretches B–O"}, {"frequency_cm-1": 1247, "symmetry": "Bu (⊥ b)", "relative_intensity": 59, "raman_active": false, "kinetic_energy": "B 53%, H 33%", "motion": "stretches B–O"}, {"frequency_cm-1": 1390, "symmetry": "Au (∥ b)", "relative_intensity": 100, "raman_active": false, "kinetic_energy": "C 75%, O 25%", "motion": "stretches C–O antisymmetrically"}, {"frequency_cm-1": 1443, "symmetry": "Bu (⊥ b)", "relative_intensity": 64, "raman_active": false, "kinetic_energy": "C 70%, O 26%", "motion": "stretches C–O antisymmetrically"}, {"frequency_cm-1": 1446, "symmetry": "Ag", "relative_intensity": null, "raman_active": true, "kinetic_energy": "C 72%, O 27%", "motion": "stretches C–O antisymmetrically"}, {"frequency_cm-1": 1465, "symmetry": "Bg", "relative_intensity": null, "raman_active": true, "kinetic_energy": "C 71%, O 27%", "motion": "stretches C–O antisymmetrically"}, {"frequency_cm-1": 3678, "symmetry": "Ag", "relative_intensity": null, "raman_active": true, "kinetic_energy": "H 94%", "motion": "stretches O–H"}, {"frequency_cm-1": 3680, "symmetry": "Bu (⊥ b)", "relative_intensity": 29, "raman_active": false, "kinetic_energy": "H 94%", "motion": "stretches O–H"}, {"frequency_cm-1": 3840, "symmetry": "Bg", "relative_intensity": null, "raman_active": true, "kinetic_energy": "H 94%", "motion": "stretches O–H"}, {"frequency_cm-1": 3847, "symmetry": "Au (∥ b)", "relative_intensity": 3, "raman_active": false, "kinetic_energy": "H 94%", "motion": "stretches O–H"}, {"frequency_cm-1": 3859, "symmetry": "Bu (⊥ b)", "relative_intensity": 3, "raman_active": false, "kinetic_energy": "H 94%", "motion": "stretches O–H"}, {"frequency_cm-1": 3863, "symmetry": "Ag", "relative_intensity": null, "raman_active": true, "kinetic_energy": "H 95%", "motion": "stretches O–H"}]}}, "ground_state": {"method": "r²SCAN+rVV10", "program": "dft", "energy_above_hull_meV_per_atom": 32, "magnetic_order": "none"}, "notes_on_the_results": {"notes": ["The second strongest line, at 1202 cm⁻¹, is 98% as strong as the strongest, so a small error could make them change places. No line or strength counts as a value, since the structure is unstable.", "The Born charges, as means over directions and each element's atoms, are 2.43 for Ca, 1.97 for Mg, 0.41 for H, 2.27 for B, 2.25 for C and −1.54 for O. A line's dipole needn't follow from the mean Born charges, since their principal values run from 0.52 to 3.19 for C and from −2.57 to −0.79 for O.", "An imaginary frequency means that in r²SCAN+rVV10 the crystal would distort along that vibration. Moving the atoms along the vibration at 634i cm⁻¹ would lower the space group to P-1."]}, "run_times": {"this_property": ["r²SCAN+rVV10 finite-difference Γ-point phonons with their ground state (35 atoms, 32 k-points): 4.7 min on 16 vCPUs (Intel Xeon).", "r²SCAN DFPT permittivity and Born charges with their ground state (35 atoms, 32 k-points, further k-points of its own for the field's response): 14 s on 16 vCPUs (Intel Xeon).", "Together these used 78 vCPU-minutes."]}}